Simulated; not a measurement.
{"formula": "CuHg2AlSe4", "space_group": "I-4", "property": "lattice thermal conductivity", "of": {"temperature_K": 300}, "method": {"name": "the phonons' Boltzmann equation with three-phonon, four-phonon and isotope scattering, and wave-like tunnelling between branches, on forces from r²SCAN+rVV10", "program": "The DFT code, phono3py 4.13 and FourPhonon 1.3, with our own scripts for the force constants", "known_error": "In our test of r²SCAN near 300 K on 7 crystals with such strongly damped phonons, it was typically a factor of 1.4 from the measured value, and mostly too low."}, "notes": ["The crystal is taken as perfectly ordered, and any mixing of its elements on one kind of site, as in a solid solution, would usually lower the conductivity, and greatly if their masses differ widely.", "The conductivity is a mean over directions, for the perfect lattice as it is at 0 K, whether or not that survives to this temperature.", "The force constants were fitted to the forces in 178 randomly displaced supercells, without the long-range forces of Born charges, for which the crystal's gap in r²SCAN+rVV10 is too narrow.", "The strongest bonds set the cubic forces' share, which says little of a loosely held atom.", "The carriers' medians are weighted by the heat that each mode carries, and that of the free path needn't be the product of the other two. These medians follow whichever modes still carry the heat, so more scattering can raise them.", "Branches are counted from the lowest at each wavevector.", "The phonons' mesh has 1,210 wavevectors, and a listed mode's share of the heat is that of all its equivalent wavevectors together. The modes nearest Γ also stand for the longer waves that the mesh misses, so their shares, and those of the lowest frequencies, depend on the mesh. The four-phonon rates are sampled at random, so the lifetime and share of a mode that is scattered mostly that way can be far off.", "Tunnelling between branches is in the conductivity, and is left out of the shares of the heat and of the medians.", "The grains' walls are taken to scatter every phonon. The values by axis within one grain have the bulk crystal's tunnelling.", "An element's sites are numbered in the order in which the structure lists them.", "Wavevectors q are in the reciprocal axes of the conventional cell.", "The values leave out spin–orbit coupling.", "The remaining notes are on the crystal's structure and ground state.", "r²SCAN+rVV10 puts Cu's and Ag's filled d levels too high, so such a compound's gap is typically 0.6 to 1.1 eV too narrow, and can close."], "caution": "Some of these results are doubtful; see the notes after them.", "structure": {"cell": {"a": 5.887, "c": 11.466}, "sites": [["Cu", "2a", 0, 0, 0], ["Hg", "2b", 0, 0, 0.5], ["Hg", "2c", 0, 0.5, 0.25], ["Al", "2d", 0, 0.5, 0.75], ["Se", "8g", 0.21, 0.2506, 0.8758]], "relaxed_in": "r²SCAN+rVV10", "starting_structure": "a calculated one from the Alexandria database"}, "values": {"conductivity_W_per_m_K": 0.71, "conductivity_by_axis_W_per_m_K": {"a": 0.71, "b": 0.71, "c": 0.71}, "isotopically_pure_conductivity_W_per_m_K": 0.71, "conductivity_in_100_nm_grains_W_per_m_K": 0.5, "conductivity_by_axis_within_one_100_nm_grain_W_per_m_K": {"a": 0.52, "b": 0.52, "c": 0.45}, "frequency_below_which_heat_is_carried_in_100_nm_grains_cm-1": {"50%": 32, "90%": 93}, "percent_of_heat_by_the_lowest_three_branches_in_100_nm_grains": 47, "lattice_thermal_diffusivity_mm2_per_s": 0.45, "isochoric_heat_capacity_MJ_per_m3_K": 1.58, "heat_carriers": {"median_free_path_nm": 23, "median_speed_km_per_s": 1.6, "median_lifetime_ps": 14, "percent_of_heat_capacity_that_carries_half_the_heat": 0.25}, "frequency_below_which_heat_is_carried_cm-1": {"50%": 18, "90%": 88}, "percent_of_heat_by_frequency_cm-1": {"0 to 10": 16, "10 to 20": 41, "20 to 30": 7, "30 to 40": 9, "40 to 50": 6, "50 to 60": 3, "60 to 70": 1, "70 to 80": 3, "80 to 90": 6, "90 to 100": 4, "over 100": 4}, "percent_of_heat_by_branch": {"1": 29, "2": 28, "3": 8, "4": 4, "5": 5, "6": 6, "7 to 24": 21}, "modes_that_carry_the_most_heat": [{"branch": 1, "at": "q = (1/11, 0, 0)", "equivalent_wavevectors": 4, "frequency_cm-1": 10, "speed_km_per_s": 1.8, "lifetime_ps": 110, "percent_of_heat": 7.2}, {"branch": 2, "at": "q = (1/11, 0, 0)", "equivalent_wavevectors": 4, "frequency_cm-1": 10, "speed_km_per_s": 1.8, "lifetime_ps": 110, "percent_of_heat": 6.7}, {"branch": 2, "at": "q = (1/11, 0, 1/5)", "equivalent_wavevectors": 8, "frequency_cm-1": 15, "speed_km_per_s": 1.7, "lifetime_ps": 52, "percent_of_heat": 5.6}, {"branch": 1, "at": "q = (1/11, 0, 1/5)", "equivalent_wavevectors": 8, "frequency_cm-1": 9, "speed_km_per_s": 1.2, "lifetime_ps": 94, "percent_of_heat": 4.6}, {"branch": 2, "at": "q = (0, 0, 1/5)", "equivalent_wavevectors": 2, "frequency_cm-1": 11, "speed_km_per_s": 1.8, "lifetime_ps": 120, "percent_of_heat": 4.5}, {"branch": 1, "at": "q = (0, 0, 1/5)", "equivalent_wavevectors": 2, "frequency_cm-1": 11, "speed_km_per_s": 1.8, "lifetime_ps": 120, "percent_of_heat": 4.5}, {"branch": 1, "at": "q = (1/11, 1/11, 0)", "equivalent_wavevectors": 4, "frequency_cm-1": 9, "speed_km_per_s": 1.3, "lifetime_ps": 140, "percent_of_heat": 3.9}, {"branch": 3, "at": "q = (1/11, 0, 0)", "equivalent_wavevectors": 4, "frequency_cm-1": 18, "speed_km_per_s": 3.3, "lifetime_ps": 15, "percent_of_heat": 3.2}], "heat_capacity_weighted_anharmonic_linewidth_percent_of_frequency": 5.4, "cubic_forces_at_classical_thermal_displacements_percent_of_harmonic": 24, "four_phonon_percent_of_heat_carrying_phonons_scattering": 37, "tunnelling_percent_of_conductivity": 13}, "ground_state": {"method": "r²SCAN+rVV10", "program": "dft", "energy_above_hull_meV_per_atom": 7, "magnetic_order": "none"}, "notes_on_the_results": {"notes": ["The conductivity would be 75% higher without four-phonon scattering, and unchanged in the relaxation-time approximation. The rise without four-phonon scattering is more than those collisions' share suggests, partly since it rests on modes with little other scattering, which are sampled coarsely.", "Our own correction for the longest sound waves, which phono3py's mesh samples poorly, gives 16% of the conductivity.", "Tunnelling isn't calculated again for the mean values without four-phonon scattering, with one isotope of each element and in grains, but is held at 0.09 W/(m K).", "By the fitted force constants, the lowest optical mode at Γ is 27 cm⁻¹, moving the atoms mostly perpendicular to c, with 77% of its kinetic energy on Hg (44% on Hg2 and 34% on Hg1) and 18% on Se; and the lowest mode of the waves that double the cell, at the zone-boundary point q = (0, 0, 1), is 21 cm⁻¹, moving the atoms mostly perpendicular to c, with 82% of its kinetic energy on Hg (45% on Hg2 and 38% on Hg1) and 18% on Se. Under 40 cm⁻¹ the fit can be off by tens of cm⁻¹, and can hide a weak instability.", "At 300 K its phonons are strongly damped. Heat then also shifts their frequencies, which is left out, and can change the value by a third or more.", "A separate calculation of its harmonic spectrum, by frozen waves, found no imaginary mode at its own wavevectors."]}, "run_times": {"this_property": ["Drawing of randomly displaced supercells: 2 s on 4 vCPUs (AMD EPYC).", "r²SCAN+rVV10 single point, 182 runs: from 18 s (24 atoms, 32 k-points) to 72 s (40 atoms, 30 k-points) on 16 vCPUs, summing to 1.7 h.", "phono3py and FourPhonon, phonon Boltzmann transport with three-phonon scattering and randomly sampled four-phonon processes, after a fit of force constants to given forces (8 atoms, 1,210 three-phonon q-points): 2.2 min on 16 vCPUs (AMD EPYC).", "Together these used 28 vCPU-hours."]}}